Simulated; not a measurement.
{"series": "A molecule breaks one of a surface atom's bonds (the etchant: HF; the proton's relay: HF; the surface: β-Si₃N₄(0001) with 6.0 NH₂ and 6.0 NH per nm²; the site: 1; the bond: to *N (a back bond); the atom's bonds to the solid: 3)", "what_changes": "the atom's end groups", "about": "These values are gathered from the members' own records, and the series may have further members that aren't given here. A pair of members is compared in the methods that have both. The methods disagree on it if two put it in opposite orders, each by more than any stated margin, and it's otherwise too close to tell if one is within that margin. Signs are counted likewise. A percentage is null where the mean size is within the margin. Agreement between methods doesn't show that they're right.", "quantities": [{"quantity": "the largest rise on the whole way from the reactants to the products, any desorption included, in eV", "methods_and_checks": ["Plane-wave PAW DFT on slabs in the DFT code, with no zero-point terms. A learned potential proposed the structures, r²SCAN+rVV10 converged them, and any other method is a single point on those. Where 17 saddles from the same search were set against experiments, mostly for small molecules on silicon and metals, r²SCAN+rVV10's energy from the gas was off by 0.38 eV on average (70% of their mean size), and too low in 16. Against seven measured activation energies of eliminations from silanes, halodisilanes and germanes in the gas, r²SCAN+rVV10 with zero-point terms was off by 0.18 eV on average (8%), and missed our mark on the changes between like reactions (0.28 eV off, or about 100% of their mean size). On those molecules ωB97M-V (7%) and CCSD(T) (5%) met our marks. The highest step of one atom's removal didn't predict the measured activation energies of eight whole etches of Si and SiO₂, and missed our mark. Three of those, all by halogens or their atoms, had a stage for which no path to a stable product was found, and the other five were off by 0.8 eV on average (about 80%). RPBE has no dispersion term, so can put a state that dispersion binds, as it does a large adsorbed molecule, far too high. The methods' agreement is therefore also counted without it. A value “on a cluster” is a hybrid's on the slab, corrected to the named method on a cluster that is cut from it, and so isn't independent of that hybrid's."], "members": [{"member": "(NH₂)", "note": "Its own record lists a doubt. Its path starts with one bond already parted, for which no saddle was located. In its adsorbed complex a proton is shared or has passed to a base. It includes the relay's own desorption. In r²SCAN+rVV10 its surface after the step lies 0.96 eV above the lowest product found, so a better way to the gas may need up to that much less.", "r²SCAN+rVV10": 2.18, "CCSD(T) on a cluster": 1.98, "HSE06-D3(BJ)": 2.16, "rev-vdW-DF2": 2.25, "RPBE": 2.26, "ωB97M-V": 2.04}, {"member": "F", "note": "Its own record lists a doubt. In its adsorbed complex a proton is shared or has passed to a base. It includes the relay's own desorption. In r²SCAN+rVV10 its surface after the step lies 0.35 eV above the lowest product found, so a better way to the gas may need up to that much less.", "r²SCAN+rVV10": 1.73, "CCSD(T) on a cluster": 1.52, "HSE06-D3(BJ)": 1.77, "rev-vdW-DF2": 1.86, "RPBE": 1.93, "ωB97M-V": 1.55}], "agreement": {"margin": 0.03, "all methods but CCSD(T) on a cluster and RPBE": {"on_each_member's_sign": {"agree": 2, "disagree": 0}, "on_each_pair's_order": {"agree": 1, "disagree": 0}}, "all methods": {"on_each_member's_sign": {"agree": 2, "disagree": 0}, "on_each_pair's_order": {"agree": 1, "disagree": 0}}, "HSE06-D3(BJ) against r²SCAN+rVV10": {"on_each_member's_sign": {"agree": 2, "disagree": 0}, "on_each_pair's_order": {"agree": 1, "disagree": 0}, "mean_difference": 0.01, "mean_absolute_difference_as_percent_of_the_mean_size": 1.5, "mean_absolute_difference_in_changes_between_members_as_percent_of_their_mean_size": 13.3}, "rev-vdW-DF2 against r²SCAN+rVV10": {"on_each_member's_sign": {"agree": 2, "disagree": 0}, "on_each_pair's_order": {"agree": 1, "disagree": 0}, "mean_difference": 0.1, "mean_absolute_difference_as_percent_of_the_mean_size": 5.1, "mean_absolute_difference_in_changes_between_members_as_percent_of_their_mean_size": 13.3}, "ωB97M-V against r²SCAN+rVV10": {"on_each_member's_sign": {"agree": 2, "disagree": 0}, "on_each_pair's_order": {"agree": 1, "disagree": 0}, "mean_difference": -0.16, "mean_absolute_difference_as_percent_of_the_mean_size": 8.2, "mean_absolute_difference_in_changes_between_members_as_percent_of_their_mean_size": 8.9}, "CCSD(T) on a cluster against r²SCAN+rVV10": {"on_each_member's_sign": {"agree": 2, "disagree": 0}, "on_each_pair's_order": {"agree": 1, "disagree": 0}, "mean_difference": -0.205, "mean_absolute_difference_as_percent_of_the_mean_size": 10.5, "mean_absolute_difference_in_changes_between_members_as_percent_of_their_mean_size": 2.2}, "RPBE against r²SCAN+rVV10": {"on_each_member's_sign": {"agree": 2, "disagree": 0}, "on_each_pair's_order": {"agree": 1, "disagree": 0}, "mean_difference": 0.14, "mean_absolute_difference_as_percent_of_the_mean_size": 7.2, "mean_absolute_difference_in_changes_between_members_as_percent_of_their_mean_size": 26.7}}}, {"quantity": "the adsorption energy, in eV", "methods_and_checks": ["Plane-wave PAW DFT on slabs in the DFT code, with no zero-point terms. A learned potential proposed the structures, r²SCAN+rVV10 converged them, and any other method is a single point on those. Where 17 saddles from the same search were set against experiments, mostly for small molecules on silicon and metals, r²SCAN+rVV10's energy from the gas was off by 0.38 eV on average (70% of their mean size), and too low in 16. Against seven measured activation energies of eliminations from silanes, halodisilanes and germanes in the gas, r²SCAN+rVV10 with zero-point terms was off by 0.18 eV on average (8%), and missed our mark on the changes between like reactions (0.28 eV off, or about 100% of their mean size). On those molecules ωB97M-V (7%) and CCSD(T) (5%) met our marks. The highest step of one atom's removal didn't predict the measured activation energies of eight whole etches of Si and SiO₂, and missed our mark. Three of those, all by halogens or their atoms, had a stage for which no path to a stable product was found, and the other five were off by 0.8 eV on average (about 80%). RPBE has no dispersion term, so can put a state that dispersion binds, as it does a large adsorbed molecule, far too high. The methods' agreement is therefore also counted without it. A value “on a cluster” is a hybrid's on the slab, corrected to the named method on a cluster that is cut from it, and so isn't independent of that hybrid's."], "members": [{"member": "(NH₂)", "note": "Its own record lists a doubt. Its path starts with one bond already parted, for which no saddle was located. In its adsorbed complex a proton is shared or has passed to a base.", "r²SCAN+rVV10": -1.64, "CCSD(T) on a cluster": -1.3, "HSE06-D3(BJ)": -1.44, "rev-vdW-DF2": -1.5, "ωB97M-V": -1.4}, {"member": "F", "note": "Its own record lists a doubt. In its adsorbed complex a proton is shared or has passed to a base.", "r²SCAN+rVV10": -1.72, "CCSD(T) on a cluster": -1.36, "HSE06-D3(BJ)": -1.58, "rev-vdW-DF2": -1.62, "RPBE": -1.04, "ωB97M-V": -1.46}]}, {"quantity": "the reaction energy, in eV", "methods_and_checks": ["Plane-wave PAW DFT on slabs in the DFT code, with no zero-point terms. A learned potential proposed the structures, r²SCAN+rVV10 converged them, and any other method is a single point on those. Where 17 saddles from the same search were set against experiments, mostly for small molecules on silicon and metals, r²SCAN+rVV10's energy from the gas was off by 0.38 eV on average (70% of their mean size), and too low in 16. Against seven measured activation energies of eliminations from silanes, halodisilanes and germanes in the gas, r²SCAN+rVV10 with zero-point terms was off by 0.18 eV on average (8%), and missed our mark on the changes between like reactions (0.28 eV off, or about 100% of their mean size). On those molecules ωB97M-V (7%) and CCSD(T) (5%) met our marks. The highest step of one atom's removal didn't predict the measured activation energies of eight whole etches of Si and SiO₂, and missed our mark. Three of those, all by halogens or their atoms, had a stage for which no path to a stable product was found, and the other five were off by 0.8 eV on average (about 80%). RPBE has no dispersion term, so can put a state that dispersion binds, as it does a large adsorbed molecule, far too high. The methods' agreement is therefore also counted without it. A value “on a cluster” is a hybrid's on the slab, corrected to the named method on a cluster that is cut from it, and so isn't independent of that hybrid's."], "members": [{"member": "(NH₂)", "note": "Its own record lists a doubt. In its adsorbed complex a proton is shared or has passed to a base. It's to the lowest product found, which is at another bond or site than the path. The path's own is +0.55 eV in r²SCAN+rVV10.", "r²SCAN+rVV10": -0.41, "CCSD(T) on a cluster": -0.22, "HSE06-D3(BJ)": -0.21, "rev-vdW-DF2": -0.27, "RPBE": 0.05, "ωB97M-V": -0.28}, {"member": "F", "note": "Its own record lists a doubt. In its adsorbed complex a proton is shared or has passed to a base. It's to the lowest product found, which is at another bond or site than the path. The path's own is +0.01 eV in r²SCAN+rVV10.", "r²SCAN+rVV10": -0.34, "CCSD(T) on a cluster": -0.2, "HSE06-D3(BJ)": -0.13, "rev-vdW-DF2": -0.18, "RPBE": 0.13, "ωB97M-V": -0.24}], "agreement": {"margin": 0.03, "all methods but CCSD(T) on a cluster and RPBE": {"on_each_member's_sign": {"agree": 2, "disagree": 0}, "on_each_pair's_order": {"agree": 1, "disagree": 0}}, "all methods": {"on_each_member's_sign": {"agree": 0, "disagree": 2}, "on_each_pair's_order": {"agree": 0, "disagree": 0, "too_close_to_tell": 1}}, "HSE06-D3(BJ) against r²SCAN+rVV10": {"on_each_member's_sign": {"agree": 2, "disagree": 0}, "on_each_pair's_order": {"agree": 1, "disagree": 0}, "mean_difference": 0.205, "mean_absolute_difference_as_percent_of_the_mean_size": 54.7, "mean_absolute_difference_in_changes_between_members_as_percent_of_their_mean_size": 14.3}, "rev-vdW-DF2 against r²SCAN+rVV10": {"on_each_member's_sign": {"agree": 2, "disagree": 0}, "on_each_pair's_order": {"agree": 1, "disagree": 0}, "mean_difference": 0.15, "mean_absolute_difference_as_percent_of_the_mean_size": 40.0, "mean_absolute_difference_in_changes_between_members_as_percent_of_their_mean_size": 28.6}, "ωB97M-V against r²SCAN+rVV10": {"on_each_member's_sign": {"agree": 2, "disagree": 0}, "on_each_pair's_order": {"agree": 1, "disagree": 0}, "mean_difference": 0.115, "mean_absolute_difference_as_percent_of_the_mean_size": 30.7, "mean_absolute_difference_in_changes_between_members_as_percent_of_their_mean_size": 42.9}, "CCSD(T) on a cluster against r²SCAN+rVV10": {"on_each_member's_sign": {"agree": 2, "disagree": 0}, "on_each_pair's_order": {"agree": 0, "disagree": 0, "too_close_to_tell": 1}, "mean_difference": 0.165, "mean_absolute_difference_as_percent_of_the_mean_size": 44.0, "mean_absolute_difference_in_changes_between_members_as_percent_of_their_mean_size": 71.4}, "RPBE against r²SCAN+rVV10": {"on_each_member's_sign": {"agree": 0, "disagree": 2}, "on_each_pair's_order": {"agree": 1, "disagree": 0}, "mean_difference": 0.465, "mean_absolute_difference_as_percent_of_the_mean_size": 124.0, "mean_absolute_difference_in_changes_between_members_as_percent_of_their_mean_size": 14.3}}}]}